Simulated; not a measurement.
{"formula": "Sr2CoIrO6", "space_group": "P-1", "property": "orbital make-up of the electronic states", "method": {"name": "r²SCAN+U (U = 2.3 eV on Co), with Löwdin's projections of the states", "program": "our DFT code", "known_error": "In our tests on eleven compounds of Cr to Ni, VASP's U, which acts on other orbitals than our DFT code's, gave the d states 1 to 9 points more of the valence edge, in one made the lowest empty state another band's, and moved the d states' centre up by up to 0.4 eV and the anion's p down by up to 0.6 in the five where those were compared, while another choice of orbitals often changes a share by 10 to 60% of itself."}, "notes": ["Our DFT code projects the states on free atoms' orbitals, made orthogonal by Löwdin's method, and our own script averages over energy, so counts and shares are approximate.", "A shell's centre is the mean energy of the middle 80% of its filled states, over all its element's atoms, and its marks are the means around their 10% and 90% points. Its count includes its share of the bonds, so a formally empty shell has one too.", "What a shell has below the lowest energy that is counted, as in the 2s bands of N, O and F, is left out, so its count can be short.", "Energies are from the valence-band top, and states are counted down to −12 eV. A shell may have gaps between its marks, so its centre is a mean and needn't be a level. Weight in a distant band can pull a mark far out, and the centre too.", "The U lowers the filled states of the shell that it acts on and raises the empty ones, so these figures depend on its size.", "The shares of the highest filled and the lowest empty state are means over any states that are degenerate with them. Those within 0.3 eV can differ, since a flatter band nearby can outweigh that state.", "The rest of the states lies in shells that aren't named, such as most elements' outer s, or in no orbital, as between the atoms. Most metals' empty p shells aren't projected on, so their neighbours' counts and shares take in part of that weight.", "The empty d shell of Sr is projected on for the shares, and not for the counts.", "The d shell of Sr is wide enough to take in part of the neighbours' states, so its weight in the filled states can be too high.", "These states are calculated without spin–orbit coupling, which would split Ir 5d.", "The remaining notes are on the crystal's structure and ground state.", "With spin–orbit coupling a gap in r²SCAN+U is usually too narrow, so it needn't be nearer the real one than the gap without.", "The magnetic orders were compared without spin–orbit coupling, which is strong on Ir, and can change which is lowest.", "r²SCAN+U can choose the wrong magnetic order, or give one to a crystal that really has none.", "With a U, an order of the d orbitals can distort a crystal far more than it really does."], "caution": "The crystal's structure or ground state is in some doubt; see the notes after the results.", "values": {"filled_shells": {"Co 3d": {"electrons_per_atom": 7.1, "centre_eV": -3.14, "lower_mark_eV": -5.8, "upper_mark_eV": -0.5}, "Ir 5d": {"electrons_per_atom": 6.1, "centre_eV": -5.2, "lower_mark_eV": -7.0, "upper_mark_eV": -0.5}, "O 2p": {"electrons_per_atom": 5.1, "centre_eV": -3.08, "lower_mark_eV": -6.3, "upper_mark_eV": -0.9}}, "shares_within_0.3_eV_of_the_valence_band_top_percent": {"O 2p": 47, "Co 3d": 29, "Ir 5d": 20, "Sr 4d": 2, "the rest": 2}, "shares_within_0.3_eV_of_the_conduction_band_bottom_percent": {"Ir 5d": 47, "O 2p": 42, "Co 3d": 4, "Sr 4d": 4, "the rest": 3}, "shares_of_the_highest_filled_state_percent": {"O 2p": 50, "Co 3d": 26, "Ir 5d": 22, "Sr 4d": 1, "the rest": 2}, "shares_of_the_lowest_empty_state_percent": {"Ir 5d": 47, "O 2p": 37, "Co 3d": 9, "Sr 4d": 5, "the rest": 2}}, "structure": {"cell": {"a": 5.568, "b": 5.59, "c": 7.917, "alpha": 89.93, "beta": 89.9, "gamma": 89.52}, "sites": [["Sr", "2i", 0.0192, 0.5038, 0.7507], ["Sr", "2i", 0.4791, 0.003, 0.2489], ["Co", "1a", 0, 0, 0], ["Co", "1h", 0.5, 0.5, 0.5], ["Ir", "1b", 0, 0, 0.5], ["Ir", "1e", 0.5, 0.5, 0], ["O", "2i", 0.013, 0.9498, 0.2586], ["O", "2i", 0.213, 0.2684, 0.4776], ["O", "2i", 0.2341, 0.2823, 0.0214], ["O", "2i", 0.273, 0.788, 0.5311], ["O", "2i", 0.2808, 0.7651, 0.9687], ["O", "2i", 0.494, 0.5492, 0.2415]], "relaxed_in": "r²SCAN+U (U = 2.3 eV on Co)", "starting_structure": "a calculated one from the Alexandria database"}, "ground_state": {"method": "r²SCAN+U", "program": "our DFT code", "energy_above_hull_meV_per_atom": 0, "magnetic_order": "antiferromagnetic"}, "notes_on_the_results": {"notes": ["The remaining notes are on the crystal's structure and ground state.", "The crystal's relaxation began in space group P2_1/c with 20 atoms in the primitive cell, and didn't keep that symmetry.", "The electrons with a U may settle in several states, and this is the lowest that a search found in this cell.", "The ground state's band edges weren't searched for again with spin–orbit coupling, so its gap with that may be too wide.", "The crystal has moments on Ir, which has no U, and in our tests on such compounds the gap in r²SCAN+U was typically a third of HSE06's."]}, "run_times": {"this_property": ["Our DFT code, r²SCAN+U single point with density of states, 2 runs (40 atoms, 4×4×4 k-mesh, 7×7×7 k-mesh for the density of states, spin-polarised): 4.3 to 4.7 min each on 16 vCPUs (AMD EPYC).", "Of these, the runs added for the analysis of the shells (methods run: r²SCAN+U) used 69 vCPU-minutes.", "Of these, the runs added for the analysis of the band edges (methods run: r²SCAN+U) used 75 vCPU-minutes.", "A calculation may also rest on runs that weren't added for it."]}}